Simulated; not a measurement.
{"fragment": "Co(CH2CHCH2)(CO)3", "formula": "CoC6H5O3", "covered_by": "Si*, 24 in the cell, or 16.1 a nm²", "face": "CoSi₂(111)", "about": "Part of a network of reactions for the thermal atomic layer deposition of CoSi2 on itself. The slab was cut from the crystal at rev-vdW-DF2's lattice (a = 5.349 Å), and is 10.7 Å thick, with its lowest 50% of atoms held and Si outermost. In rev-vdW-DF2 it had the lowest surface energy of 18 endings of 9 low-index faces that aren't polar, each in its smallest cell, at chemical potentials midway between those of the film's equilibria with its two neighbouring solids. In rev-vdW-DF2's tests of this slab with Cl, CO and an adatom, a finer k-mesh than the energies' moved an energy of adsorption by up to 0.02 eV (1.6%), a wider cell (where the site was the same) by 0.01 eV (1.2%), and more held layers by 0.09 eV (7.5%), where the percentages are of those energies' mean size.", "method": "Plane-wave PAW DFT in our DFT code. rev-vdW-DF2 made the structures and vibrations, from starts that learned potentials proposed, and r²SCAN+rVV10, optB88-vdW and RPBE are single points on those structures. optB88-vdW is close kin to rev-vdW-DF2, so their agreement shows little. RPBE has no dispersion, so it binds large fragments too weakly, to the slab and to each other. A star marks what is adsorbed. Energies are electronic, with no zero-point energy unless they say so. PET-MAD ran with D3 dispersion. The slab is Co48Si96, with its lowest 72 atoms held, in a cell of 1.49 nm² by 32.5 Å, with a dipole correction. Its k-mesh is 2×2 shifted for structures and 3×3 shifted for energies, which are extrapolated from a Gaussian smearing of 0.2 eV. Each energy had a search for lower electronic states. rev-vdW-DF2's also tested for a magnet, and the other methods have spin only where it found one. In a bond or a structure the slab's atoms are marked (s) and the layer's (l), and z is from the slab's highest atom under the layer alone. Atoms count as bonded within 1.22 times the sum of their covalent radii plus 0.1 Å, and hollows of different stacking aren't told apart. Wavenumbers are with the slab held still, so by the reduced mass the stretch of a bond to one of its atoms is too low, by up to about half where that atom is much the lighter. The layer is held still too, so the stretch of a heavy atom's bond to one of its light atoms can be several times too low. The layer serves as the surface. Its atoms stay near their places in the lowest arrangement found in which all touch the slab, and none of the slab's moves by over about 1.8 Å. Each energy is taken against that layer alone. Whatever the equation names is added to the whole layer. Whether such a layer would form, or last at a process's temperature, isn't tested here.", "the_layer_alone_in_rev-vdW-DF2": {"copies_by_their_bonds": {"Si to 1 Si": 12, "Si to 1 Co and 3 Si": 12}, "contacts_of_bonding_length_between_copies": {"Si–Si": 36}}, "known_errors": ["Against 9 binding energies of H, O and small molecules on Ru, Rh and Ir, derived from measurements, the mean absolute error was 0.33 eV (29% of the mean size) in rev-vdW-DF2, 0.49 (43%) in r²SCAN+rVV10, 0.33 (29%) in optB88-vdW and 0.29 (25%) in RPBE. In rev-vdW-DF2, all of them were too strong. RPBE's error is mostly that of NH₃ and two alkanes, which it binds too weakly or not at all. In rev-vdW-DF2, 7 differences between them of over 0.2 eV (0.61 on average) were 25% off, and 100% had the right sign. So rev-vdW-DF2 missed our pass mark (0.2 eV and 25%, with differences under 50% off and 85% right in sign). Trends between faces are barely tested. No measured case had a halogen, a precursor or a large ligand, or was on Mo or a compound.", "In all 26 whole reactions that were checked against tabulated enthalpies (of metal halides, carbonyls and RuO₄), all four methods put the way from the gaseous precursor to the film too far uphill, by a mean 1.6 to 1.9 eV a molecule (47% to 57% of the mean size). Their spread doesn't show this error, and how it's shared among the steps is unknown.", "That check is of clean faces. Among spectators only two values were checked, water's binding among O on Ru and CO's barrier to burning among O on Rh (with 0.44 of a layer, against the measured 0.5), and the mean absolute error was 0.18 eV (20% of the mean size) in rev-vdW-DF2, 0.33 (37%) in r²SCAN+rVV10, 0.18 (21%) in optB88-vdW and 0.27 (30%) in RPBE. These are too few for a pass.", "A lower arrangement may exist. A fragment that is no step's reactant has seldom had such a start.", "Of 161 random states and tops on covered faces, a search twice as long from another seed found one lower by over 0.1 eV for 29 (18%), by 1.12 eV at most, and only a higher one for 25. It found one for 1 of the 2 that had none.", "In 14 random cases with no spin in the narrower cells, VASP's r²SCAN+rVV10 gave the saddles' heights over their two ends within 0.008 eV of this program's on average (1.0% of their mean size), and 0.04 eV at worst."], "search": "The learned potential PET-MAD relaxed 112 starts, and then 96 changes to the lowest. The starts brought the free molecule down onto the layer, so a lower form may lie behind a barrier. Another learned potential relaxed the lowest again, with more starts. DFT relaxed 3 of the proposed structures.", "reaction": "Co(CH2CHCH2)(CO)3(g) → Co(CH2CHCH2)(CO)3*", "its_energy_eV": {"covered": {"rev-vdW-DF2": -0.97, "r²SCAN+rVV10": -1.22, "optB88-vdW": -1.05, "RPBE": -0.05, "range": "1.17 eV, 142% of their mean size (0.25 eV without RPBE)", "signs": "agree"}, "clean": {"rev-vdW-DF2": -0.56, "r²SCAN+rVV10": -0.62, "optB88-vdW": -0.69, "RPBE": 0.29}}, "rise_from_the_clean_face_eV": {"rev-vdW-DF2": -0.41, "r²SCAN+rVV10": -0.6, "optB88-vdW": -0.36, "RPBE": -0.34, "range": "0.26 eV, 61% of their mean size (0.24 eV without RPBE)", "signs": "agree"}, "in_rev-vdW-DF2": {"bonded": "C to 1 Si (×2)", "bonded_on_the_clean_face": "no bond to the slab", "bonds_to_the_slab_Å": {"C2–Si(l)": [1.94], "C7–Si(l)": [1.94]}, "own_bonds_Å": {"Co1–C2": 2.21, "C2–H4": 1.15, "Co1–C5": 2.01, "C2–C5": 1.5, "C5–C7": 1.51, "Co1–C10": 1.76, "C10–O11": 1.16, "Co1–C12": 1.78, "C12–O13": 1.15, "Co1–C14": 1.77, "C14–O15": 1.16}, "bader_charge_e": -1.17, "bader_charges_e": {"Co1": 0.64, "C2": -0.66, "C5": -0.11, "C7": -0.6, "C10": 0.91, "O11": -1.12, "C12": 0.93, "O13": -1.1, "C14": 0.91, "O15": -1.12}, "work_function_eV": {"the_layer_alone": 5.13, "with_it": 5.34}, "structure_Å": "Co1 0.00 0.00 6.47; C2 0.60 -0.47 4.39; H3 1.05 -1.47 4.53; H4 1.18 0.30 5.00; C5 -0.87 -0.44 4.72; H6 -1.37 0.47 4.36; C7 -1.74 -1.65 4.47; H8 -1.26 -2.59 4.78; H9 -2.70 -1.56 5.01; C10 -0.45 -1.54 7.21; O11 -0.83 -2.48 7.76; C12 1.28 0.42 7.64; O13 2.11 0.68 8.39; C14 -0.96 1.48 6.62; O15 -1.64 2.39 6.79; Si(l) 0.97 0.01 2.55; Si(l) -2.18 -1.81 2.58"}, "notes": ["Co(CH2CHCH2)(CO)3* is bound differently on the clean face (no bond to the slab), so the two faces' values are of unlike states."], "run_times": ["a search for a fragment's layers with the learned potential PET-MAD (179 atoms): 16,302 s on 16 vCPUs (Intel Xeon).", "anneals by molecular dynamics, and relaxations with a learned potential, and not DFT (168 atoms): 153 s on one shared H100.", "relaxations with a learned potential, and not DFT, 2 runs (168 to 183 atoms): 1 to 25 s each on one shared H100.", "rev-vdW-DF2 relaxation of a slab in our DFT code, 5 runs (168 to 183 atoms): 102 to 1,591 s each on 16 vCPUs (AMD EPYC, Intel Xeon).", "rev-vdW-DF2 single point on a slab in our DFT code, with a search for lower electronic states, 3 runs (168 atoms): 45 to 819 s each on 16 vCPUs (AMD EPYC, Intel Xeon).", "a search for a fragment's poses with the learned potential PET-MAD (183 atoms): 2,106 s on 16 vCPUs (Intel Xeon).", "r²SCAN+rVV10 single point on a slab in our DFT code, with a search for lower electronic states, 2 runs (168 to 183 atoms): 593 to 731 s each on 16 vCPUs (Intel Xeon).", "optB88-vdW single point on a slab in our DFT code, with a search for lower electronic states, 2 runs (168 to 183 atoms): 115 to 122 s each on 16 vCPUs (AMD EPYC).", "RPBE single point on a slab in our DFT code, with a search for lower electronic states, 2 runs (168 to 183 atoms): 120 to 193 s each on 16 vCPUs (AMD EPYC, Intel Xeon).", "a run of our DFT code that needed more memory (183 atoms): 646 s on 16 vCPUs (Intel Xeon).", "rev-vdW-DF2 single point on a slab in our DFT code, with a search for lower electronic states (183 atoms): 460 s on 32 vCPUs (AMD EPYC).", "rev-vdW-DF2 force constants of an adsorbate by finite differences in our DFT code, 3 runs (183 atoms): 1,199 to 2,469 s each on 16 vCPUs (AMD EPYC, Intel Xeon)."]}